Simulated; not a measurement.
{"formula": "NaCoHP2O7", "space_group": "P1", "property": "magnetic ground state among collinear orders", "method": {"name": "r²SCAN+U (U = 2.3 eV on Co)", "program": "dft", "known_error": "On oxides and halides with a U in our tests, it told rightly whether a magnet has a net moment or is an antiferromagnet in 158 of 184, missed measured ordered moments by 0.3 μB on average, and gave an order to 10 of 11 that really have none. Its competing phases and elements may have used any of our builds. Put on one zero, their energies agreed within 0.13 meV per atom in nine of ten, but about one magnetic run in fifty ended in another state."}, "notes": ["The moments are spins alone, and a site's is that within a sphere whose radius is about 0.4 of its atom's shortest bond.", "A label such as Co1 counts that element's sites, in the structure's order.", "The crystal's structure is within 0.1 Å of space group P-1.", "In our tests on oxides, the gap in r²SCAN with a U missed measured ones by 0.5 eV on average, and was about as often too wide as too narrow."], "caution": "Some of these results are doubtful; see the notes after them.", "structure": {"cell": {"a": 6.521, "b": 6.515, "c": 6.646, "alpha": 84.17, "beta": 66.75, "gamma": 87.57}, "sites": [["Na", "1a", 0, 0, 0], ["Na", "1a", 0.376, 0.6792, 0.5183], ["Co", "1a", -0.0286, 0.4895, 0.3727], ["Co", "1a", 0.4058, 0.1949, 0.1469], ["H", "1a", 0.1141, 0.6296, 0.9586], ["H", "1a", 0.2635, 0.0506, 0.561], ["P", "1a", -0.0508, -0.0177, 0.4809], ["P", "1a", 0.4308, 0.6997, 0.0364], ["P", "1a", 0.5236, 0.2189, 0.6251], ["P", "1a", 0.8557, 0.4614, 0.8926], ["O", "1a", -0.0378, 0.5492, 0.0409], ["O", "1a", 0.0269, 0.4559, 0.6621], ["O", "1a", 0.0539, 0.17, 0.3159], ["O", "1a", 0.0707, 0.9296, 0.6331], ["O", "1a", 0.3079, 0.7509, 0.8853], ["O", "1a", 0.3258, 0.5129, 0.2034], ["O", "1a", 0.3536, 0.226, 0.856], ["O", "1a", 0.4156, 0.1309, 0.4783], ["O", "1a", 0.4595, 0.8767, 0.1528], ["O", "1a", 0.6392, 0.4175, 0.5073], ["O", "1a", 0.6753, 0.6283, 0.878], ["O", "1a", 0.7039, 0.0516, 0.6388], ["O", "1a", 0.7403, 0.2625, 0.0092], ["O", "1a", 0.9223, 0.8059, 0.3625]], "relaxed_in": "r²SCAN+U (U = 2.3 eV on Co)", "starting_structure": "a calculated one from the Materials Project"}, "values": {"magnetic_order": "antiferromagnetic", "kind_of_order_is_decided_in_this_method": true, "net_moment_μB_per_formula_unit": 0.0, "site_moments_μB": {"Co1": [2.63, -2.63], "Co2": [2.64, -2.64], "O3": [0.04, -0.04], "O6": [0.04, -0.04]}, "list_of_orders": [{"order": "the ground state's order (spins opposed in none of the Co1–Co2 pairs at 3.28 Å, none at 5.01 Å, all at 5.23 Å and all at 5.27 Å)", "energy_meV_per_magnetic_atom": -2.6}, {"order": "spins opposed in none of the Co1–Co2 pairs at 3.28 Å, all at 5.01 Å, none at 5.23 Å and all at 5.27 Å", "energy_meV_per_magnetic_atom": -2.1}, {"order": "spins opposed in none of the Co1–Co2 pairs at 3.28 Å, all at 5.01 Å, all at 5.23 Å and all at 5.27 Å", "energy_meV_per_magnetic_atom": -1.7}, {"order": "spins opposed in none of the Co1–Co2 pairs at 3.28 Å, none at 5.01 Å, all at 5.23 Å and none at 5.27 Å", "energy_meV_per_magnetic_atom": -1.3}, {"order": "spins opposed in all of the Co1–Co2 pairs at 3.28 Å, none at 5.01 Å, all at 5.23 Å and none at 5.27 Å", "energy_meV_per_magnetic_atom": -1.3}, {"order": "parallel spins", "energy_meV_per_magnetic_atom": 0}]}, "ground_state": {"method": "r²SCAN+U", "program": "dft", "energy_above_hull_meV_per_atom": 0}, "notes_on_the_results": {"notes": ["By their coarse meshes of k-points, the list's energies can be several meV off.", "The crystal's relaxation moved far from the starting structure.", "Spins are parallel out to 5.01 Å, and opposed in all of the Co1–Co2 pairs at 5.23 Å and in all at 5.27 Å. The spins form alternating (0 1 −1) layers, 4.2 Å apart.", "This is the lowest state found from 17 collinear starts. The list's distances and energies, per Co, are from rougher runs with fewer k-points, on the structure relaxed from parallel spins. With the two compared states relaxed and with the full k-points, this state lies 2.6 meV per Co below parallel spins. The list leaves out further states, from −1.3 up.", "The electrons with a U may settle in several states, and this is the lowest that a search found in this cell."]}}